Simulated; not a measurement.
{"series": "Capture at the levels of Mo_In–v_In in bixbyite In₂O₃", "what_changes": "the charge", "about": "These values are gathered from the members' own records, and the series may have further members that aren't given here. A pair of members is compared in the methods that have both. The methods disagree on it if two put it in opposite orders, each by more than any stated margin, and it's otherwise too close to tell if one is within that margin. Signs are counted likewise. A percentage is null where the mean size is within the margin. Agreement between methods doesn't show that they're right.", "quantities": [{"quantity": "the level above the valence band, in eV", "methods_and_checks": ["DFT, in supercells of 120 to 224 sites, with the screened hybrid HSE06, r²SCAN with 1/ε∞ of exact exchange (DD-r²SCAN), the middle-range hybrid HISS and plain r²SCAN. Each has its own band edges and its own curves, along the line between the two charges' minima. A small v is a vacancy. HSE06's levels passed their lab check, missing 55 measured ones, mostly in Si, Ge and GaN, by 0.13 eV on average (10% of the gap), while HISS's and r²SCAN's failed it. HSE06's differences within a host missed by 0.14 eV, nearly their own mean size, its only three in oxides were about 0.4 eV too shallow, and no gate oxide or silicon nitride was checked."], "members": [{"member": "(+3/+2)", "note": "It lies on site 2 of In's 2 kinds (6 O at a mean 2.19 Å in the crystal) and site 2 of In's 2 kinds (6 O at a mean 2.19 Å in the crystal). +2 is never the stable charge. Its own record has further notes.", "HSE06": 1.41, "DD-r²SCAN": 1.88, "HISS": 1.92, "r²SCAN": 0.58}, {"member": "(+1/0)", "note": "It lies on site 1 of In's 2 kinds (6 O at a mean 2.18 Å in the crystal) and site 2 of In's 2 kinds (6 O at a mean 2.19 Å in the crystal). +1 is never the stable charge. Its own record has further notes.", "HSE06": 1.04, "DD-r²SCAN": 1.61, "HISS": 1.57, "r²SCAN": 0.39}], "agreement": {"margin": 0.03, "all methods": {"on_each_member's_sign": {"agree": 2, "disagree": 0}, "on_each_pair's_order": {"agree": 1, "disagree": 0}}, "DD-r²SCAN against HSE06": {"on_each_member's_sign": {"agree": 2, "disagree": 0}, "on_each_pair's_order": {"agree": 1, "disagree": 0}, "mean_difference": 0.52, "mean_absolute_difference_as_percent_of_the_mean_size": 42.4, "mean_absolute_difference_in_changes_between_members_as_percent_of_their_mean_size": 27.0}, "HISS against HSE06": {"on_each_member's_sign": {"agree": 2, "disagree": 0}, "on_each_pair's_order": {"agree": 1, "disagree": 0}, "mean_difference": 0.52, "mean_absolute_difference_as_percent_of_the_mean_size": 42.4, "mean_absolute_difference_in_changes_between_members_as_percent_of_their_mean_size": 5.4}, "r²SCAN against HSE06": {"on_each_member's_sign": {"agree": 2, "disagree": 0}, "on_each_pair's_order": {"agree": 1, "disagree": 0}, "mean_difference": -0.74, "mean_absolute_difference_as_percent_of_the_mean_size": 60.4, "mean_absolute_difference_in_changes_between_members_as_percent_of_their_mean_size": 48.6}}}, {"quantity": "the mean of the two charges' relaxation energies, in eV", "methods_and_checks": ["DFT, in supercells of 120 to 224 sites, with the screened hybrid HSE06, r²SCAN with 1/ε∞ of exact exchange (DD-r²SCAN), the middle-range hybrid HISS and plain r²SCAN. Each has its own band edges and its own curves, along the line between the two charges' minima. A small v is a vacancy. These missed their lab check: 20 in HSE06, mostly in GaN, were too large by 0.17 eV on average (53% of their mean), as an offset and not a factor, though changes within a host were good to 28%."], "members": [{"member": "(+3/+2)", "note": "It lies on site 2 of In's 2 kinds (6 O at a mean 2.19 Å in the crystal) and site 2 of In's 2 kinds (6 O at a mean 2.19 Å in the crystal). +2 is never the stable charge. Its own record has further notes. r²SCAN's rests on an extended curve.", "HSE06": 1.43, "DD-r²SCAN": 1.51, "HISS": 1.6, "r²SCAN": 1.13}, {"member": "(+1/0)", "note": "It lies on site 1 of In's 2 kinds (6 O at a mean 2.18 Å in the crystal) and site 2 of In's 2 kinds (6 O at a mean 2.19 Å in the crystal). +1 is never the stable charge. Its own record has further notes.", "HSE06": 1.05, "DD-r²SCAN": 1.18, "HISS": 1.29, "r²SCAN": 0.66}], "agreement": {"margin": 0.03, "all methods": {"on_each_member's_sign": {"agree": 2, "disagree": 0}, "on_each_pair's_order": {"agree": 1, "disagree": 0}}, "DD-r²SCAN against HSE06": {"on_each_member's_sign": {"agree": 2, "disagree": 0}, "on_each_pair's_order": {"agree": 1, "disagree": 0}, "mean_difference": 0.105, "mean_absolute_difference_as_percent_of_the_mean_size": 8.5, "mean_absolute_difference_in_changes_between_members_as_percent_of_their_mean_size": 13.2}, "HISS against HSE06": {"on_each_member's_sign": {"agree": 2, "disagree": 0}, "on_each_pair's_order": {"agree": 1, "disagree": 0}, "mean_difference": 0.205, "mean_absolute_difference_as_percent_of_the_mean_size": 16.5, "mean_absolute_difference_in_changes_between_members_as_percent_of_their_mean_size": 18.4}, "r²SCAN against HSE06": {"on_each_member's_sign": {"agree": 2, "disagree": 0}, "on_each_pair's_order": {"agree": 1, "disagree": 0}, "mean_difference": -0.345, "mean_absolute_difference_as_percent_of_the_mean_size": 27.8, "mean_absolute_difference_in_changes_between_members_as_percent_of_their_mean_size": 23.7}}}, {"quantity": "the classical barrier to capturing an electron, in eV, where the level is in the gap and the curves give one under 2.5", "methods_and_checks": ["DFT, in supercells of 120 to 224 sites, with the screened hybrid HSE06, r²SCAN with 1/ε∞ of exact exchange (DD-r²SCAN), the middle-range hybrid HISS and plain r²SCAN. Each has its own band edges and its own curves, along the line between the two charges' minima. A small v is a vacancy. These missed their lab check: half of 16 in HSE06 were 0.12 to 2.3 eV where the measured activation energy is under 0.09, so a high one doesn't show that the real capture is slow."], "members": [{"member": "(+3/+2)", "note": "It lies on site 2 of In's 2 kinds (6 O at a mean 2.19 Å in the crystal) and site 2 of In's 2 kinds (6 O at a mean 2.19 Å in the crystal). +2 is never the stable charge. Its own record has further notes. DD-r²SCAN's rests on an extended curve.", "HSE06": 0.01, "DD-r²SCAN": 0.0, "HISS": 0.0, "r²SCAN": 0.0}, {"member": "(+1/0)", "note": "It lies on site 1 of In's 2 kinds (6 O at a mean 2.18 Å in the crystal) and site 2 of In's 2 kinds (6 O at a mean 2.19 Å in the crystal). +1 is never the stable charge. Its own record has further notes.", "HSE06": 0.04, "DD-r²SCAN": 0.09, "HISS": 0.08, "r²SCAN": 0.04}], "agreement": {"margin": 0.03, "all methods": {"on_each_member's_sign": {"agree": 1, "disagree": 0, "too_close_to_tell": 1}, "on_each_pair's_order": {"agree": 0, "disagree": 0, "too_close_to_tell": 1}}, "DD-r²SCAN against HSE06": {"on_each_member's_sign": {"agree": 1, "disagree": 0, "too_close_to_tell": 1}, "on_each_pair's_order": {"agree": 0, "disagree": 0, "too_close_to_tell": 1}, "mean_difference": 0.02, "mean_absolute_difference_as_percent_of_the_mean_size": null, "mean_absolute_difference_in_changes_between_members_as_percent_of_their_mean_size": null}, "HISS against HSE06": {"on_each_member's_sign": {"agree": 1, "disagree": 0, "too_close_to_tell": 1}, "on_each_pair's_order": {"agree": 0, "disagree": 0, "too_close_to_tell": 1}, "mean_difference": 0.015, "mean_absolute_difference_as_percent_of_the_mean_size": null, "mean_absolute_difference_in_changes_between_members_as_percent_of_their_mean_size": null}, "r²SCAN against HSE06": {"on_each_member's_sign": {"agree": 1, "disagree": 0, "too_close_to_tell": 1}, "on_each_pair's_order": {"agree": 0, "disagree": 0, "too_close_to_tell": 1}, "mean_difference": -0.005, "mean_absolute_difference_as_percent_of_the_mean_size": null, "mean_absolute_difference_in_changes_between_members_as_percent_of_their_mean_size": null}}}, {"quantity": "the classical barrier to capturing a hole, in eV, where the level is in the gap and the curves give one under 2.5", "methods_and_checks": ["DFT, in supercells of 120 to 224 sites, with the screened hybrid HSE06, r²SCAN with 1/ε∞ of exact exchange (DD-r²SCAN), the middle-range hybrid HISS and plain r²SCAN. Each has its own band edges and its own curves, along the line between the two charges' minima. A small v is a vacancy. These missed their lab check: half of 16 in HSE06 were 0.12 to 2.3 eV where the measured activation energy is under 0.09, so a high one doesn't show that the real capture is slow."], "members": [{"member": "(+3/+2)", "note": "It lies on site 2 of In's 2 kinds (6 O at a mean 2.19 Å in the crystal) and site 2 of In's 2 kinds (6 O at a mean 2.19 Å in the crystal). +2 is never the stable charge. Its own record has further notes. DD-r²SCAN's and r²SCAN's rest on an extended curve.", "HSE06": 0.0, "DD-r²SCAN": 0.03, "HISS": 0.02, "r²SCAN": 0.07}, {"member": "(+1/0)", "note": "It lies on site 1 of In's 2 kinds (6 O at a mean 2.18 Å in the crystal) and site 2 of In's 2 kinds (6 O at a mean 2.19 Å in the crystal). +1 is never the stable charge. Its own record has further notes. HSE06's, DD-r²SCAN's and HISS's rest on an extended curve.", "HSE06": 0.0, "DD-r²SCAN": 0.07, "HISS": 0.02, "r²SCAN": 0.01}], "agreement": {"margin": 0.03, "all methods": {"on_each_member's_sign": {"agree": 0, "disagree": 0, "too_close_to_tell": 2}, "on_each_pair's_order": {"agree": 0, "disagree": 1}}, "DD-r²SCAN against HSE06": {"on_each_member's_sign": {"agree": 0, "disagree": 0, "too_close_to_tell": 2}, "on_each_pair's_order": {"agree": 0, "disagree": 0, "too_close_to_tell": 1}, "mean_difference": 0.05, "mean_absolute_difference_as_percent_of_the_mean_size": null, "mean_absolute_difference_in_changes_between_members_as_percent_of_their_mean_size": null}, "HISS against HSE06": {"on_each_member's_sign": {"agree": 0, "disagree": 0, "too_close_to_tell": 2}, "on_each_pair's_order": {"agree": 0, "disagree": 0, "too_close_to_tell": 1}, "mean_difference": 0.02, "mean_absolute_difference_as_percent_of_the_mean_size": null, "mean_absolute_difference_in_changes_between_members_as_percent_of_their_mean_size": null}, "r²SCAN against HSE06": {"on_each_member's_sign": {"agree": 0, "disagree": 0, "too_close_to_tell": 2}, "on_each_pair's_order": {"agree": 0, "disagree": 0, "too_close_to_tell": 1}, "mean_difference": 0.04, "mean_absolute_difference_as_percent_of_the_mean_size": null, "mean_absolute_difference_in_changes_between_members_as_percent_of_their_mean_size": null}}}]}